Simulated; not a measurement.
{"formula": "CsNaTe", "space_group": "P4/nmm", "property": "point defect", "of": {"defect": "Te vacancy"}, "method": {"name": "HSE06 supercell at one k-point, with the atoms held where r²SCAN+rVV10 left them after a search in PBEsol, and corrected for its size", "program": "VASP 6.6.1, with our DFT code for the band gap and the permittivities, and pydefect 0.10.1 for the correction", "known_error": "Seven anion vacancies' levels were 0.5 eV from measured ones on average."}, "notes": ["Charges from +2 to 0 were calculated, in a supercell of 48 atoms whose images lie 13.6 Å apart. There, at one mean-value k-point, away from Γ, VASP relaxed six defect structures with PBEsol, and then, with r²SCAN+rVV10, the best at each charge that the defect held. A relaxation stops, often at its first step in the second functional, once it is predicted to gain under 4 meV more in the first or 8 meV in the second, and that gain is counted. One that runs out of steps may have up to 50 meV left. The size correction (after Kumagai and Oba) uses a static permittivity of 7.3 to 7.6 by axis.", "The remaining notes are on the crystal's structure and ground state.", "The gap in r²SCAN+rVV10 is typically 20 to 30% too narrow, by our tests.", "With spin–orbit coupling a gap in r²SCAN+rVV10 is usually too narrow, so it needn't be nearer the real one than the gap without."], "caution": "Some of these results are doubtful; see the notes after them.", "values": {"host_band_gap_eV": 2.9, "stable_charges": [2, 1, 0], "further_charges_may_be_stable": true, "transition_levels": [{"charges": "+2/+1", "above_valence_band_eV": 1.14, "below_conduction_band_eV": 1.75}, {"charges": "+1/0", "above_valence_band_eV": 2.09, "below_conduction_band_eV": 0.81}]}, "structure": {"origin_choice": 2, "cell": {"a": 5.278, "c": 8.508}, "sites": [["Cs", "2c", 0.25, 0.25, 0.3449], ["Na", "2a", 0.75, 0.25, 0], ["Te", "2c", 0.25, 0.25, 0.7998]], "relaxed_in": "r²SCAN+rVV10", "starting_structure": "a calculated one from the Materials Project"}, "ground_state": {"method": "r²SCAN+rVV10", "program": "our DFT code", "energy_above_hull_meV_per_atom": 0, "magnetic_order": "none"}, "notes_on_the_results": {"notes": ["VASP then ran HSE06 on three of the defect's structures and on the perfect cell, with the atoms held. Those are the states that were stable in r²SCAN or might become so, and the hybrid hasn't tested any other charge. The valence-band top is the perfect cell's highest level, moved by r²SCAN's step from its k-point to the true top, and the gap of 2.9 eV is HSE06's by our DFT code. These values leave out spin–orbit coupling, which narrows the ground state's gap by 0.25 eV.", "As the Fermi level rises through the gap, the defect's charge goes from +2 to +1, then 0. (+2/+1) lies 1.14 eV above the valence-band top and 1.75 eV below the conduction-band bottom. (+1/0) lies 2.09 eV above the valence-band top and 0.81 eV below the conduction-band bottom. No negative state was found to be stable in the gap.", "Counting from the valence-band top, the study from r²SCAN+rVV10's energies, in the same gap, has (+2/+1) at 1.03 eV; (+1/0) at 2.12 eV.", "At a charge of +2, its 4 nearest Na (at first 3.14 Å away) move about 0.4 Å outwards. At a charge of +1, with one unpaired electron, its 4 nearest Na (at first 3.14 Å away) move about 0.15 Å outwards. At a charge of 0, its 4 nearest Na (at first 3.14 Å away) move about 0.1 Å inwards.", "No run was made at a negative charge, since the search stops where PBEsol shows no level of the defect's own for more electrons, so such a state isn't ruled out.", "HSE06 often makes so wide a gap too narrow, by a few tenths of an eV or, in the widest, by over 2 eV, so levels may lie further from one edge or both than is given, and one just inside the true gap may be missed.", "The remaining notes are on the crystal's structure and ground state.", "Learned potentials relaxed some other structures of this formula and put them higher, and DFT didn't calculate them, so one may still be lower."]}, "run_times": {"this_property": ["Our DFT code, r²SCAN single point, 2 runs (6 atoms): 7 s (36 k-points) and 8 s (150 k-points) on 4 vCPUs (AMD EPYC).", "Our DFT code, r²SCAN single point with band energies, 2 runs (6 atoms, 36 k-points): 8 s (bands at 12 k-points) and 12 s (bands at 46 k-points) on 4 vCPUs (AMD EPYC).", "Our DFT code, HSE06 single point with band energies (6 atoms, 75 k-points, bands at 2 k-points): 43 s on 16 vCPUs (Intel Xeon).", "Our DFT code, r²SCAN single point with band energies (6 atoms, 72 k-points, bands at 4 k-points): 13 s on 4 vCPUs (Intel Xeon).", "Our DFT code, r²SCAN DFPT Γ-point phonons, permittivity and Born charges with their ground state (6 atoms, 64 k-points, further k-points of its own for the field's response): 15 s on 16 vCPUs (AMD EPYC).", "pydefect, finite-size charge corrections, 8 runs: 2 to 3 s each on 4 vCPUs, summing to 23 s.", "Its runs, timed or not, include those on the perfect crystal, and the semilocal search for the defect's structures."]}}